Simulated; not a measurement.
{"material": "amorphous Si₇₂Ca₁₇Y₁₁ oxynitride with 20% N", "nominal_atomic_percent": {"Ca": 6.5, "N": 12.35, "O": 49.39, "Si": 27.55, "Y": 4.21}, "how_its_cells_were_made": "The learned potential PET-MAD-S 1.6 cooled 6 melts of about 99 atoms (starting temperature 3800 to 4300 K) at 83 to 95 K/ps, with its pressure corrected to DFT's, to 45% of their starting temperature, and then to 300 K in a few ps. VASP, in r²SCAN+rVV10 without spin, then relaxed each glass's atoms and volume at 0 K. Springs kept the hot anions from pairing. So fast a quench leaves more disorder than a real glass has, and the composition may really crystallise or unmix.", "cell": "Number 4 of 6. One cell's values scatter about the glass's.", "atoms_in_the_cell": {"Ca": 7, "N": 12, "O": 49, "Si": 27, "Y": 4}, "structure": {"method": "A learned potential's quench, last relaxed in r²SCAN+rVV10 by our DFT code.", "cubic_cell_side_angstrom": 10.819, "positions_angstrom": {"Ca": [[6.81, 8.62, 0.51], [4.61, 6.75, 2.73], [1.46, 3.83, 5.86], [6.09, 3.31, 7.12], [3.86, 1.25, 9.78], [8.58, 3.62, 9.65], [2.71, 8.71, 8.28]], "N": [[2.3, 2.81, 10.4], [6.99, 8.34, 6.34], [10.01, 4.01, 5.04], [2.36, 7.6, 10.35], [0.71, 1.48, 6.0], [5.01, 2.47, 2.97], [5.5, 2.71, 0.13], [3.86, 5.11, 0.19], [7.4, 2.0, 2.49], [1.44, 10.57, 3.93], [4.38, 6.6, 8.73], [9.96, 9.16, 5.09]], "O": [[6.15, 0.46, 4.27], [10.52, 5.56, 7.12], [9.5, 0.63, 3.81], [7.76, 9.82, 8.57], [2.96, 10.13, 10.07], [3.09, 5.85, 6.23], [6.64, 9.12, 2.86], [3.98, 3.94, 7.71], [4.96, 7.48, 0.49], [6.2, 6.7, 4.39], [1.22, 7.66, 6.21], [2.56, 2.32, 4.34], [2.95, 0.98, 2.11], [1.95, 5.71, 8.48], [7.07, 0.96, 6.79], [7.83, 7.05, 1.93], [6.19, 5.71, 7.03], [6.27, 5.02, 1.39], [8.36, 6.15, 5.72], [9.33, 0.67, 1.18], [7.55, 1.41, 9.39], [2.46, 9.17, 1.75], [8.87, 9.13, 0.1], [2.88, 7.19, 3.99], [3.3, 0.43, 5.96], [10.12, 9.16, 2.54], [1.19, 5.04, 0.65], [0.76, 9.8, 7.34], [2.76, 3.68, 2.15], [9.96, 2.87, 2.62], [8.14, 4.77, 3.24], [5.32, 0.01, 8.31], [8.48, 3.84, 7.25], [5.65, 0.27, 1.47], [6.32, 4.91, 9.57], [0.71, 3.54, 8.21], [10.32, 2.32, 10.12], [9.71, 0.78, 7.71], [8.88, 4.94, 0.73], [10.31, 5.38, 9.76], [7.23, 7.32, 8.85], [4.18, 9.94, 3.48], [3.75, 8.42, 6.26], [9.56, 8.16, 7.56], [6.97, 2.89, 5.12], [1.32, 1.06, 8.71], [0.53, 9.6, 0.13], [10.5, 7.2, 0.81], [10.52, 5.41, 2.56]], "Si": [[3.78, 6.78, 10.43], [0.47, 0.6, 7.4], [2.14, 9.1, 0.16], [2.49, 4.12, 0.58], [10.56, 10.11, 3.85], [5.94, 1.94, 1.53], [10.5, 5.59, 0.81], [9.05, 1.54, 2.43], [3.42, 5.43, 7.8], [6.03, 6.23, 8.6], [9.28, 4.9, 6.28], [9.72, 4.28, 3.4], [0.45, 5.14, 8.51], [3.32, 2.38, 2.88], [2.74, 7.35, 5.54], [2.02, 0.92, 5.12], [5.67, 10.37, 2.96], [0.97, 2.49, 9.5], [10.74, 8.64, 6.47], [7.94, 8.41, 7.75], [6.91, 0.41, 8.3], [7.77, 5.46, 1.82], [6.78, 6.71, 5.87], [5.42, 4.38, 0.12], [6.4, 2.11, 3.88], [2.7, 10.33, 2.8], [10.18, 8.74, 0.92]], "Y": [[9.49, 0.25, 9.95], [9.03, 1.88, 5.91], [8.24, 7.98, 3.86], [5.13, 10.13, 6.11]]}}, "density": {"method": "The volume that VASP's r²SCAN+rVV10 gave after the learned potential's quench.", "known_error": "It was 4% from the measured density (root mean square) in 45 oxide glasses and dense films.", "g_per_cm3": 3.08}, "thermal_conductivity": {"method": "Calculated by the harmonic theory of Allen and Feldman, in r²SCAN+rVV10 without spin, by our plane-wave PAW DFT code. That relaxed the cell's atoms again at its volume, to 0.003 eV/Å, and found its force constants by perturbation theory, at 500 eV and Γ. They were interpolated to 4×4×4 wavevectors, with the long-ranged forces of the Born charges. A mode's diffusivity sums its couplings to the others by the heat flux, and we gave that sum's delta function a Gaussian's standard deviation of 1.4 meV, which is four spacings of the lower half of the modes. The modes have Bose–Einstein statistics, and the structure is frozen at every temperature. Anharmonicity, the long free paths of sound waves, any electrons' heat and a film's interfaces are left out.", "known_error": "It usually reads low, and it failed its check on films. For about 55 bulk oxide glasses at room temperature, it gave a median 0.8 of the measured value, and 0.65 to 1.1 for eight in ten. About a quarter of those were measured as diffusivities, which we multiplied by our own heat capacities. For 19 oxide and nitride films the median was 0.8 too, but that range was 0.5 to 1.6, and it predicted the changes between one laboratory's films no better than assuming none. In–Zn and In–Ga–Zn oxides read 0.45 to 0.75, and no oxide of Hf or Zr could be checked. Other temperatures are nearly unchecked, and the cold values can be much lower still, as Si₃N₄'s was at 100 K.", "at_300_k_w_per_m_k": 0.884, "along_x_y_and_z_at_300_k_w_per_m_k": [0.933, 0.867, 0.852], "by_temperature_w_per_m_k": {"100 K": 0.437, "150 K": 0.613, "200 K": 0.734, "250 K": 0.82, "300 K": 0.884, "400 K": 0.97, "500 K": 1.02, "600 K": 1.06}}, "dielectric_response": {"method": "Perturbation theory in r²SCAN+rVV10 by our DFT code, on a shifted 2×2×2 mesh, with the ions' part from the harmonic modes at Γ. One soft mode can dominate that part in a cell.", "known_error": "These weren't themselves checked against measurements. In 356 oxide cells both constants were a median 2% above those of a method in VASP, whose static constant erred by about 25% against measured oxides. That one was 1.6 to 1.8 times too high for five of nine films with much La or Zr, and only 0.4 to 0.6 of the four highest measured constants, those of Nb₂O₅, SrTa₂O₆, LaLuO₃ and a bismuth borate.", "electronic_dielectric_constant": 2.95, "static_dielectric_constant": 9.7, "mean_born_charges_e": {"Ca": 2.45, "N": -2.16, "O": -1.87, "Si": 3.17, "Y": 3.67}}, "run_times": ["r²SCAN+rVV10 relaxation, perturbation theory with a field and Allen–Feldman sums in our DFT code (99 atoms): 437 s on 16 vCPUs (AMD EPYC)."]}